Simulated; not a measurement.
{"material": "ZrO2 with La on 12.5% of the cation sites and Mo on 6.25% of the cation sites, stress-free", "wanted": "its permittivity, stiffness and piezoelectric constants", "series": ["Fluorite oxides with 4 La on cation sites and 2 Mo on cation sites, in a cell of 32 formula units, stress-free: the host changes", "ZrO2 with 4 X on cation sites and 2 Mo on cation sites, in a cell of 32 formula units, stress-free: the element X changes", "ZrO2 with 2n La on cation sites and n Mo on cation sites, in a cell of 32 formula units, stress-free: the number n changes"], "method": "Plane-wave PAW DFT in our DFT code, at 0 K, in a neutral periodic cell of 32 formula units, Zr26La4Mo2O64, with a smooth cutoff centred at 570 eV (510 in HSE06). Structures were searched with the learned potential PET-MAD, and relaxed on the forces of r²SCAN+rVV10. The cations are in one fixed quasi-random arrangement. The search for the tetragonal phase leans against forms in which Hf and Zr lose their eighth bond, so such a form can lie lower. The cell's edges are relaxed and its angles held, but for the monoclinic one. Values in r²SCAN, PBEsol, LDA and HSE06 are each relaxed again in that functional, on its own lattice. Gaps are between the last filled and the first empty level on four k-points that include Γ, after a search for lower electronic states. Optical permittivities and Born charges are by perturbation theory, on k-points that our DFT code refines. The ions' harmonic response, the stiffness and the Berry phases are by finite differences on the k-point (¼, ¼, ¼), and in HSE06 on those four points.", "definitions": "Permittivities are relative and at fixed strain, stiffnesses are at fixed field, and piezoelectric constants are the proper ones. All are those of one domain, with no part from moving walls, hopping defects or a change of phase. Axes 1, 2 and 3 are x, y and z, which lie along or near each cell's a, b and c. In the polar phase a is the long axis, and c points along the polarisation as counted from the fluorite structure. The tetragonal phase has a cell like the fluorite's, and its fourfold axis is that of its largest shift, which is usually a. d33f is along c, with the plane across it clamped. A mean is a third of the trace. The effective polar frequency is that at which one vibration with all the Born charges' strength would give the ions' part of the permittivity. The shifts are means along axis 3, for a field or a strain along it, and linearity is tested only there. Coordinations are Hoppe's effective ones.", "known_errors": ["Mean errors of r²SCAN+rVV10 against measurements at room temperature, with marks that were set beforehand: monoclinic and polar fluorites' static permittivity, 17% on 4 values (mark 25%); bulk yttria-stabilised zirconia's static permittivity, 21% on 4 values (mark 20%) and 44% on 1 change with doping, which misses; doped tetragonal and cubic films' static permittivity, 41% on 6 values (mark 25%), which misses; yttria-stabilised zirconia's optical permittivity, 9% on 1 value (mark 10%).", "For HfO2 and its alloys alone, the sizes were off by these amounts: static permittivity −31 to +145% (8 values).", "For ZrO2 and its alloys alone, the sizes were off by these amounts: static permittivity −11 to +27% (6 values); optical permittivity +9% (1 value).", "Laboratories differ by up to about half on these permittivities. Stiffnesses, piezoelectric constants, strained films and uncompensated vacancies weren't checked against measurements.", "Against denser k-meshes, in one or two doped cells, the semilocal permittivities, stiffnesses and e33 moved by 0.2% at most, and the shears' e by under 2%, but the one k-point splits tetragonal HfO2's two equal principal values by up to 6%.", "In 16 polar cells VASP, along our DFT code's patterns of shifts, differed on average by 2.9% in the ions' part of ε33, 3.7% in e33 and 0.6% in C33.", "In 3 doped hafnias, the standard deviation between two or three quasi-random arrangements was 0 to 2% in the monoclinic phase's mean static permittivity, 1 to 5% in the polar one's, 18 to 39% in the tetragonal one's and 7 to 43% in e33.", "In 5 doped zirconias, the standard deviation between two or three quasi-random arrangements was 0 to 1% in the monoclinic phase's mean static permittivity, 1 to 10% in the polar one's, 2 to 7% in the tetragonal one's and 3 to 32% in e33."], "doubts": ["Some of these results are doubtful; see the notes after them."], "phases": {"polar orthorhombic (Pca2₁)": {"mean_static_permittivity": {"r²SCAN+rVV10": 30.2, "r²SCAN": 32.0, "PBEsol": 31.4, "LDA": 31.4}, "static_permittivity_11_22_33": {"r²SCAN+rVV10": [22.9, 33.1, 34.5], "r²SCAN": [23.4, 35.5, 37.0], "PBEsol": [24.3, 35.1, 34.8], "LDA": [23.1, 33.8, 37.2]}, "mean_optical_permittivity": {"r²SCAN+rVV10": 5.13, "r²SCAN": 5.08, "PBEsol": 5.62, "LDA": 5.64}, "e33_C_per_m2": {"r²SCAN+rVV10": -2.16, "r²SCAN": -2.29, "PBEsol": -1.89, "LDA": -2.14}, "e31_C_per_m2": {"r²SCAN+rVV10": -2.32, "r²SCAN": -3.37, "PBEsol": -1.98, "LDA": -0.85}, "e32_C_per_m2": {"r²SCAN+rVV10": -1.67, "r²SCAN": -2.12, "PBEsol": -1.44, "LDA": -0.77}, "e15_C_per_m2": {"r²SCAN+rVV10": -0.18, "r²SCAN": -0.32, "PBEsol": -0.16, "LDA": 0.03}, "e24_C_per_m2": {"r²SCAN+rVV10": 0.76, "r²SCAN": 0.55, "PBEsol": 0.79, "LDA": 1.19}, "d33_pm_per_V": {"r²SCAN+rVV10": -4.9, "r²SCAN": -4.3, "PBEsol": -4.3, "LDA": -8.6}, "d31_pm_per_V": {"r²SCAN+rVV10": -7.0, "r²SCAN": -21.3, "PBEsol": -5.7, "LDA": 1.3}, "d32_pm_per_V": {"r²SCAN+rVV10": -0.8, "r²SCAN": -2.3, "PBEsol": -0.6, "LDA": 2.5}, "d15_pm_per_V": {"r²SCAN+rVV10": -3.0, "r²SCAN": -10.5, "PBEsol": -2.6, "LDA": 2.2}, "d24_pm_per_V": {"r²SCAN+rVV10": 11.5, "r²SCAN": 11.1, "PBEsol": 12.8, "LDA": 23.1}, "d33f_pm_per_V": {"r²SCAN+rVV10": -6.99, "r²SCAN": -7.92, "PBEsol": -6.17, "LDA": -7.03}, "C11_C22_C33_GPa": {"r²SCAN+rVV10": [261, 322, 321], "r²SCAN": [190, 299, 309], "PBEsol": [262, 315, 317], "LDA": [303, 326, 337]}, "C23_C13_C12_GPa": {"r²SCAN+rVV10": [120, 88, 110], "r²SCAN": [104, 56, 73], "PBEsol": [121, 93, 112], "LDA": [137, 119, 127]}, "C44_C55_C66_GPa": {"r²SCAN+rVV10": [68, 56, 89], "r²SCAN": [62, 42, 81], "PBEsol": [64, 53, 85], "LDA": [62, 58, 93]}, "Hill_bulk_and_shear_moduli_GPa": {"r²SCAN+rVV10": [168, 79], "r²SCAN": [125, 68], "PBEsol": [170, 76], "LDA": [191, 78]}, "gap_eV": {"r²SCAN+rVV10": 2.23, "r²SCAN": 2.26, "PBEsol": 1.95, "LDA": 1.92}, "lattice_constants_A": {"r²SCAN+rVV10": [5.355, 5.145, 5.158], "r²SCAN": [5.383, 5.157, 5.174], "PBEsol": [5.335, 5.132, 5.145], "LDA": [5.279, 5.093, 5.107]}, "no_value": {"HSE06": "It relaxed to a structure nearer to the tetragonal phase. It ended 0.30 Å rms from the pure tetragonal phase, with 1 atom over 0.7 Å from its sites, and 17% of the way to the polar phase."}, "what_explains_them_in_r²SCAN+rVV10": {"volume_per_cation_site_A3": 35.53, "density_g_per_cm3": 6.052, "by_element": {"La": {"coordination": 6.8, "bond_A": 2.388, "bader_charge_e": 2.16, "mean_born_charge_e": 4.38, "shift_against_O_pm_per_MV_per_cm": 1.71, "shift_against_O_pm_per_percent_of_strain": -2.64}, "Zr": {"coordination": 6.4, "bond_A": 2.144, "bader_charge_e": 2.68, "mean_born_charge_e": 5.41, "shift_against_O_pm_per_MV_per_cm": 1.3, "shift_against_O_pm_per_percent_of_strain": -1.34}, "Mo": {"coordination": 4.7, "bond_A": 1.876, "bader_charge_e": 2.83, "mean_born_charge_e": 6.13, "shift_against_O_pm_per_MV_per_cm": 1.14, "shift_against_O_pm_per_percent_of_strain": -1.66}, "O": {"coordination": 3.0, "bond_A": 2.125, "bader_charge_e": -1.31, "mean_born_charge_e": -2.66}}, "largest_shear_stress_that_the_held_shape_leaves_GPa": 0.8, "anions'_mean_polar_shift_A": 0.248, "effective_polar_frequency_per_cm": 267, "ions'_part_of_the_permittivity_33": {"linear": 29.4, "between fields of ±1 MV/cm": 29.7}, "with_the_ions_clamped": {"e33_C_per_m2": 0.59, "C33_GPa": 403}, "ions'_part_of_e33_C_per_m2": {"linear": -2.74, "between strains of ±0.5%": -2.75}}}, "tetragonal (P4₂/nmc)": {"mean_static_permittivity": {"r²SCAN+rVV10": 46.8, "r²SCAN": 37.9, "PBEsol": 50.4, "LDA": 34.4, "HSE06": 34.3}, "static_permittivity's_principal_values": {"r²SCAN+rVV10": [23.1, 45.5, 71.8], "r²SCAN": [23.0, 41.7, 49.1], "PBEsol": [25.0, 48.5, 77.6], "LDA": [28.8, 34.3, 40.2], "HSE06": [22.5, 38.0, 42.4]}, "mean_optical_permittivity": {"r²SCAN+rVV10": 5.1, "r²SCAN": 5.03, "PBEsol": 5.59, "LDA": 5.67, "HSE06": 4.66}, "Hill_bulk_and_shear_moduli_GPa": {"r²SCAN+rVV10": [77, 36]}, "gap_eV": {"r²SCAN+rVV10": 2.55, "r²SCAN": 2.71, "PBEsol": 2.23, "LDA": 2.3, "HSE06": 3.94}, "lattice_constants_A": {"r²SCAN+rVV10": [5.3, 5.17, 5.154], "r²SCAN": [5.351, 5.177, 5.174], "PBEsol": [5.274, 5.157, 5.142], "LDA": [5.172, 5.134, 5.094], "HSE06": [5.34, 5.16, 5.162]}, "share_of_Hf_and_Zr_with_eight_bonds_of_those_that_vacancies_allow": {"r²SCAN+rVV10": 0.65, "r²SCAN": 0.35, "PBEsol": 0.58, "LDA": 0.69, "HSE06": 0.31}, "what_explains_them_in_r²SCAN+rVV10": {"volume_per_cation_site_A3": 35.31, "density_g_per_cm3": 6.09, "by_element": {"La": {"coordination": 7.7, "bond_A": 2.422, "bader_charge_e": 2.16, "mean_born_charge_e": 4.29, "shift_against_O_pm_per_MV_per_cm": 2.6}, "Zr": {"coordination": 6.5, "bond_A": 2.152, "bader_charge_e": 2.69, "mean_born_charge_e": 5.46, "shift_against_O_pm_per_MV_per_cm": 3.4}, "Mo": {"coordination": 4.4, "bond_A": 1.826, "bader_charge_e": 2.84, "mean_born_charge_e": 6.17, "shift_against_O_pm_per_MV_per_cm": 3.34}, "O": {"coordination": 3.0, "bond_A": 2.128, "bader_charge_e": -1.32, "mean_born_charge_e": -2.68}}, "largest_shear_stress_that_the_held_shape_leaves_GPa": 0.9, "anions'_mean_tetragonal_shift_along_a_b_c_A": [0.27, 0.08, 0.02], "effective_polar_frequency_per_cm": 207, "ions'_part_of_the_permittivity_33": {"linear": 66.1, "between fields of ±1 MV/cm": 76.5}}}, "monoclinic (P2₁/c)": {"mean_static_permittivity": {"r²SCAN+rVV10": 31.9, "r²SCAN": 30.6, "PBEsol": 28.8, "LDA": 26.1, "HSE06": 28.0}, "static_permittivity's_principal_values": {"r²SCAN+rVV10": [20.1, 32.5, 43.3], "r²SCAN": [20.2, 33.4, 38.2], "PBEsol": [21.2, 29.8, 35.4], "LDA": [20.4, 26.9, 31.1], "HSE06": [19.5, 31.8, 32.8]}, "mean_optical_permittivity": {"r²SCAN+rVV10": 4.98, "r²SCAN": 4.93, "PBEsol": 5.43, "LDA": 5.47, "HSE06": 4.54}, "Hill_bulk_and_shear_moduli_GPa": {"r²SCAN+rVV10": [138, 60]}, "gap_eV": {"r²SCAN+rVV10": 2.37, "r²SCAN": 2.41, "PBEsol": 2.09, "LDA": 2.0, "HSE06": 3.57}, "lattice_constants_A": {"r²SCAN+rVV10": [5.466, 5.215, 5.175], "r²SCAN": [5.499, 5.233, 5.191], "PBEsol": [5.444, 5.21, 5.181], "LDA": [5.38, 5.171, 5.138], "HSE06": [5.496, 5.224, 5.177]}, "what_explains_them_in_r²SCAN+rVV10": {"angles_deg": [90.0, 90.0, 96.5], "volume_per_cation_site_A3": 36.64, "density_g_per_cm3": 5.868, "by_element": {"La": {"coordination": 6.9, "bond_A": 2.402, "bader_charge_e": 2.16, "mean_born_charge_e": 4.32, "shift_against_O_pm_per_MV_per_cm": 1.24}, "Zr": {"coordination": 6.1, "bond_A": 2.126, "bader_charge_e": 2.68, "mean_born_charge_e": 5.39, "shift_against_O_pm_per_MV_per_cm": 1.14}, "Mo": {"coordination": 5.3, "bond_A": 1.89, "bader_charge_e": 2.88, "mean_born_charge_e": 6.91, "shift_against_O_pm_per_MV_per_cm": 1.03}, "O": {"coordination": 2.9, "bond_A": 2.11, "bader_charge_e": -1.31, "mean_born_charge_e": -2.67}}, "largest_shear_stress_that_the_held_shape_leaves_GPa": 1.3, "effective_polar_frequency_per_cm": 257, "ions'_part_of_the_permittivity_33": {"linear": 27.3, "between fields of ±1 MV/cm": 27.3}}}}, "changes": {"from": "ZrO2, stress-free", "the polar phase's mean static permittivity": {"r²SCAN+rVV10": 5.2, "r²SCAN": 6.2, "PBEsol": 5.0, "LDA": 6.9, "methods_agree_on_the_sign": "yes"}, "the polar phase's e33, in C/m²": {"r²SCAN+rVV10": -0.5, "r²SCAN": -0.81, "PBEsol": -0.33, "LDA": -0.36, "methods_agree_on_the_sign": "yes"}, "the polar phase's d33 with its plane clamped, in pm/V": {"r²SCAN+rVV10": -2.56, "r²SCAN": -4.02, "PBEsol": -1.88, "LDA": -2.27, "methods_agree_on_the_sign": "yes"}, "the tetragonal phase's mean static permittivity": {"r²SCAN+rVV10": -1.9, "r²SCAN": -18.9, "PBEsol": -1.1, "LDA": -5.8, "HSE06": -18.0, "methods_agree_on_the_sign": "yes"}, "the monoclinic phase's mean static permittivity": {"r²SCAN+rVV10": 12.1, "r²SCAN": 10.5, "PBEsol": 8.2, "LDA": 6.6, "HSE06": 8.8, "methods_agree_on_the_sign": "yes"}}, "r²SCAN+rVV10_structure_of_the_polar_phase": {"cell_A": [[10.71, 0.0, 0.0], [0.0, 10.289, 0.0], [0.0, 0.0, 10.316]], "fractional_positions": {"La": "0.9888 0.0005 0.0046; 0.4990 0.5008 0.4898; 0.5075 0.2459 0.2461; 0.2587 0.4978 0.7479", "Zr": "0.9892 0.9904 0.4970; 0.0137 0.7566 0.7492; 0.0092 0.7525 0.2505; 0.9849 0.4945 0.0020; 0.9874 0.4826 0.5007; 0.0192 0.2543 0.7436; 0.0182 0.2575 0.2532; 0.7719 0.9979 0.7426; 0.7642 0.9894 0.2536; 0.7388 0.7569 0.0102; 0.7400 0.7620 0.4996; 0.7685 0.4850 0.2542; 0.7286 0.2577 0.9958; 0.7411 0.2542 0.5018; 0.4738 0.9933 0.9979; 0.4930 0.9989 0.5023; 0.5128 0.7606 0.2456; 0.4878 0.4922 0.0083; 0.5115 0.2562 0.7557; 0.2578 0.9949 0.7494; 0.2640 0.9834 0.2576; 0.2302 0.7593 0.0001; 0.2247 0.7516 0.4912; 0.2606 0.4924 0.2467; 0.2357 0.2654 0.0042; 0.2409 0.2522 0.5007", "Mo": "0.7671 0.4903 0.7540; 0.5110 0.7724 0.7440", "O": "0.8507 0.8498 0.8664; 0.8898 0.8561 0.6198; 0.8621 0.8568 0.3772; 0.8719 0.8454 0.1328; 0.9304 0.5801 0.8147; 0.8090 0.5863 0.5943; 0.9215 0.5948 0.3378; 0.8201 0.5942 0.0788; 0.8474 0.3693 0.8677; 0.8895 0.3565 0.6264; 0.8725 0.3509 0.3763; 0.8890 0.3610 0.1237; 0.9216 0.1053 0.8137; 0.8269 0.0901 0.5713; 0.9371 0.0879 0.3217; 0.8050 0.1081 0.0925; 0.6003 0.8660 0.8669; 0.6407 0.9023 0.6246; 0.6139 0.8779 0.3796; 0.6317 0.8996 0.1210; 0.7001 0.6262 0.8308; 0.5799 0.6795 0.6128; 0.6717 0.6426 0.3458; 0.5751 0.6604 0.0740; 0.6125 0.3994 0.8699; 0.6578 0.3907 0.6412; 0.6426 0.3813 0.3730; 0.6385 0.3989 0.1167; 0.6807 0.1532 0.8176; 0.5702 0.1643 0.5735; 0.6840 0.1321 0.3491; 0.5656 0.1601 0.0395; 0.3553 0.8644 0.8773; 0.4013 0.8613 0.6408; 0.3602 0.8421 0.3811; 0.3855 0.8586 0.1274; 0.4538 0.6328 0.8261; 0.3269 0.6150 0.5674; 0.4263 0.5932 0.2876; 0.3187 0.5958 0.0512; 0.3785 0.3565 0.8811; 0.3868 0.3376 0.6240; 0.3485 0.3636 0.3738; 0.3736 0.3702 0.1191; 0.4289 0.0883 0.8197; 0.3214 0.0810 0.5713; 0.4293 0.0631 0.3315; 0.3251 0.0977 0.0844; 0.1157 0.8922 0.8612; 0.1396 0.8819 0.6206; 0.1080 0.8870 0.3721; 0.1420 0.8805 0.1336; 0.1583 0.6617 0.8438; 0.0675 0.6435 0.5830; 0.1697 0.6506 0.3256; 0.0616 0.6570 0.0805; 0.0997 0.3766 0.8818; 0.1296 0.3771 0.6139; 0.1115 0.3904 0.3722; 0.1338 0.4058 0.1222; 0.1819 0.1540 0.8327; 0.0782 0.1416 0.5836; 0.1843 0.1496 0.3322; 0.0860 0.1734 0.0909"}}, "notes_on_the_results": {"doubts": ["The polar phase's softest strain has a modulus of 53 GPa in r²SCAN+rVV10, 31 GPa in r²SCAN, 50 GPa in PBEsol and 46 GPa in LDA, so the constants d that involve it are uncertain.", "In every method the tetragonal cell has distorted with the cell's own period, and only 31 to 69% of the Hf and Zr that could have eight bonds keep them. That can halve its permittivity.", "In every method the monoclinic cell lies 36 to 44% of the way from the pure phase to the tetragonal phase, so its permittivity can be far from an undistorted one's."]}, "run_times": ["one phase's search with PET-MAD, and its r²SCAN+rVV10 relaxations in our DFT code, 6 runs (96 atoms): 201 to 977 s each on 8 vCPUs (Intel Xeon).", "r²SCAN+rVV10 relaxations and responses to fields and strains, for 3 phases, in our DFT code (96 atoms): 3,842 s on 16 vCPUs (AMD EPYC).", "the phases relaxed again in r²SCAN, in our DFT code, with steps from PET-MAD (96 atoms): 327 s on 8 vCPUs (Intel Xeon).", "r²SCAN relaxations and responses to fields and strains, for 3 phases, in our DFT code (96 atoms): 6,107 s on 16 vCPUs (Intel Xeon).", "the phases relaxed again in PBEsol, in our DFT code, with steps from PET-MAD (96 atoms): 383 s on 8 vCPUs (Intel Xeon).", "PBEsol relaxations and responses to fields and strains, for 3 phases, in our DFT code (96 atoms): 2,647 s on 16 vCPUs (Intel Xeon).", "the phases relaxed again in LDA, in our DFT code, with steps from PET-MAD (96 atoms): 199 s on 8 vCPUs (AMD EPYC).", "LDA relaxations and responses to fields and strains, for 3 phases, in our DFT code (96 atoms): 980 s on 16 vCPUs (AMD EPYC).", "HSE06 relaxations and responses to fields and strains, for 3 phases, in our DFT code (96 atoms): 518 s on one H100."]}